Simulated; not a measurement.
{"title": "BCl₂* + H* → BCl* + HCl(g), at the two atoms of one dimer (Ge–BCl₂ and Ge–H) on otherwise H-covered Ge(001)-2×1", "sort": "elimination from an adsorbed fragment", "process": "epitaxy on Ge from the vapour, or its doping, pretreatment or contamination", "equation": "BCl₂* + H* → BCl* + HCl(g)", "surface": "H-covered Ge(001)-2×1: rows of dimers, eight to a cell. Each dangling bond bears H, except at the reacting site. The site is the two atoms of one dimer (Ge and Ge), of which the first bears BCl₂ and the second H. In the equation, * marks a group on the surface.", "series": [{"series": "elimination from an adsorbed fragment, as the reaction changes (crystal: Ge; face: (001)-2×1; cover of the other sites: H; site: the two atoms of one dimer)", "what_changes": "the reaction", "here": "BCl₂* + H* → BCl* + HCl(g), at the two atoms of one dimer (Ge–BCl₂ and Ge–H)"}, {"series": "elimination from an adsorbed fragment, as the crystal changes (reaction: BCl₂* + H* → BCl* + HCl(g); face: (001)-2×1; cover of the other sites: H; site: the two atoms of one dimer)", "what_changes": "the crystal", "here": "Ge, at the two atoms of one dimer (Ge–BCl₂ and Ge–H)"}, {"series": "elimination from an adsorbed fragment, as the face changes (reaction: BCl₂* + H* → BCl* + HCl(g); crystal: Ge; cover of the other sites: H)", "what_changes": "the face", "here": "(001)-2×1, at the two atoms of one dimer (Ge–BCl₂ and Ge–H)"}, {"series": "elimination from an adsorbed fragment, as the site changes (reaction: BCl₂* + H* → BCl* + HCl(g); crystal: Ge; face: (001)-2×1; cover of the other sites: H)", "what_changes": "the site", "here": "at the two atoms of one dimer (Ge–BCl₂ and Ge–H)"}], "method": {"slab": "The slab has 7 atomic layers, and was built at the bulk's r²SCAN+rVV10 lattice constants. Its lowest two layers are held, as is the underside's ending of H. The top's reconstruction and cover were chosen, and weren't tested against others. For this record DFT relaxed all but the 64 held atoms of the slab's 162 (BGe₁₁₂H₄₇Cl₂), in a periodic cell of 16.00 by 16.00 Å at 90° (2.56 nm²) that is 25 Å high.", "dft": "Plane-wave PAW DFT in our DFT code, with a cutoff of 510 eV (around which the plane waves fade out), the single k-point (0.25, 0.25), Gaussian smearing of 0.02 eV and a dipole correction. Each gas is one molecule in a box, at the same cutoff. Structures were converged on r²SCAN+rVV10's own forces, to 0.03 eV/Å unless a doubt says otherwise, by our optimiser, in which a learned potential only chooses the next point. Each energy is then a single point with a search for lower electronic states, magnetic ones included. The values in HSE06-D3(BJ), rev-vdW-DF2, RPBE and ωB97M-V are such single points on r²SCAN+rVV10's structures, and not those methods' own minima or saddles. RPBE has no dispersion term, so can put a state that dispersion binds, as it does a large adsorbed molecule, far too high.", "search": "Paths were searched with the potential PET-MAD (PET-MAD-S 1.6, learned from r²SCAN without spin), with D3(BJ) added. From 4 choices of reacting atoms it relaxed 97 poses with the bonds half made, tried to climb from 6 of them to saddles, and drove the bonds from 10 other starts, and found 14 paths, repeats included. The choices were of these sorts: the group's Cl leaves with the other site's H; the group's Cl leaves with the other site's H, and its B atom bonds to that site. 2 of the lowest paths were then tried in DFT. The record gives one that runs downhill from the gas if there is one, and otherwise the lowest, preferring those without side reactions. Each saddle has a negative curvature in DFT, and was followed down on both sides. A lower path, or another reaction altogether, may exist.", "zero_point_terms": "They are harmonic, from the vibrations of 8 atoms at and around the reacting bonds, with all the others held. Each is for r²SCAN+rVV10's own states, and needn't suit a method whose value is between others.", "warnings": "The optimiser's points go through the program's interface for dynamics, which can warn of a trajectory's energy whenever the search jumps to an unrelated structure. A real change of electronic state at a given structure shows against its single point, and is then listed as a doubt."}, "known_errors": ["This sort of step hasn't been checked against measurements. Where 17 of our saddles' energies from the gas were set against experiments, mostly for small molecules on silicon and metals, r²SCAN+rVV10 was off by 0.38 eV on average (70% of their mean size), and too low in 16. On the same structures the error was 0.30 eV (55%) in rev-vdW-DF2, 0.28 eV (51%) in RPBE.", "In 94 random steps of this kind, a second search with two to four times the tries found a path more than 0.1 eV lower, or one with no barrier, in 6, where barriers averaged 1.0 eV. Six slower ones hadn't ended, and neither search can find a mechanism that wasn't among its routes.", "On our structures, mostly of non-metals, VASP's single points repeated 133 of r²SCAN+rVV10's barriers to 0.008 eV on average (1% of their mean size), and 159 reaction energies to 0.012 eV (1%). A finer k-mesh moved such values by under 0.01 eV on average (under 1%), and by 0.17 eV at most.", "Energies are electronic ones, extrapolated to no smearing, with no zero-point, thermal or entropy terms and no spin–orbit coupling. They hold for this slab and coverage, and the slab's size wasn't varied for this case."], "doubts": ["Some of these results are doubtful; see the notes after them."], "reacting_bonds": {"site_and_mechanism": "the group's Cl leaves with the other site's H, and its B atom bonds to that site", "bonds_to_form": ["Cl161–H159", "B160–Ge12"], "bonds_to_break": ["B160–Cl161", "Ge12–H159"]}, "outcome": "One saddle was found on the path.", "values": [{"quantity": "barrier", "definition": "The energy of the saddle less that of the surface before the step.", "eV": {"r²SCAN+rVV10": 2.4, "HSE06-D3(BJ)": 2.54, "rev-vdW-DF2": 2.22, "RPBE": 2.35, "ωB97M-V": 2.93}, "agreement": "The slab's 4 methods with dispersion span 0.71 eV, or 30% of r²SCAN+rVV10's value.", "zero_point_term_to_add_eV": {"r²SCAN+rVV10": -0.1}}, {"quantity": "reverse barrier", "definition": "The energy of the saddle less that of the path's end.", "eV": {"r²SCAN+rVV10": 0.32, "HSE06-D3(BJ)": 0.44, "rev-vdW-DF2": 0.38, "RPBE": 0.43, "ωB97M-V": 0.48}, "agreement": "The slab's 4 methods with dispersion span 0.16 eV, or 50% of r²SCAN+rVV10's value.", "zero_point_term_to_add_eV": {"r²SCAN+rVV10": -0.05}}, {"quantity": "reaction energy", "definition": "The energy of the products apart less that of the surface before the step. It's negative where the step releases energy. The surface after was relaxed from this path's end, and may not be in its lowest form.", "eV": {"r²SCAN+rVV10": 2.33, "HSE06-D3(BJ)": 2.39, "rev-vdW-DF2": 2.06, "RPBE": 1.84, "ωB97M-V": 2.68}, "agreement": "The slab's 4 methods with dispersion agree on the sign, and span 0.62 eV, or 27% of r²SCAN+rVV10's value. RPBE, without dispersion, has the same sign as r²SCAN+rVV10.", "zero_point_term_to_add_eV": {"r²SCAN+rVV10": -0.07}}, {"quantity": "reaction energy before anything leaves", "definition": "The energy of the path's end less that of the surface before the step.", "eV": {"r²SCAN+rVV10": 2.09, "HSE06-D3(BJ)": 2.11, "rev-vdW-DF2": 1.84, "RPBE": 1.92, "ωB97M-V": 2.45}, "agreement": "The slab's 4 methods with dispersion agree on the sign, and span 0.61 eV, or 29% of r²SCAN+rVV10's value. RPBE, without dispersion, has the same sign as r²SCAN+rVV10.", "zero_point_term_to_add_eV": {"r²SCAN+rVV10": -0.05}}, {"quantity": "desorption energy of what leaves", "definition": "The energy of the products apart less that of the path's end. It includes the surface's relaxation afterwards, and no barrier to it was searched for.", "eV": {"r²SCAN+rVV10": 0.24, "HSE06-D3(BJ)": 0.28, "rev-vdW-DF2": 0.22, "RPBE": -0.07, "ωB97M-V": 0.22}, "agreement": "The slab's 4 methods with dispersion agree on the sign, and span 0.06 eV, or 25% of r²SCAN+rVV10's value. RPBE, without dispersion, has the opposite sign to r²SCAN+rVV10.", "zero_point_term_to_add_eV": {"r²SCAN+rVV10": -0.02}}], "rate_constants": {"about": "log₁₀ of rates in s⁻¹ over one saddle at one site, by harmonic transition-state theory. Each takes its method's energies, and r²SCAN+rVV10's quantum vibrations of the atoms that the zero-point terms cover, with those under 50 cm⁻¹ raised to that. The spread is that of the methods with dispersion. It isn't the whole error, since tunnelling, other paths, anharmonic motion and the other atoms' entropy are left out. None is given where a barrier is too low for the theory, or from a molecule that the method binds by under 3kT. They haven't been checked against measurements, and aren't rates of growth or etching.", "tables": [{"of": "From the surface before the step over the saddle.", "rates": [{"celsius": 300, "log10_per_second": {"r²SCAN+rVV10": -7.0, "HSE06-D3(BJ)": -8.2, "rev-vdW-DF2": -5.4, "RPBE": -6.5, "ωB97M-V": -11.7}, "spread_in_decades": 6.3}, {"celsius": 400, "log10_per_second": {"r²SCAN+rVV10": -3.9, "HSE06-D3(BJ)": -5.0, "rev-vdW-DF2": -2.5, "RPBE": -3.5, "ωB97M-V": -7.9}, "spread_in_decades": 5.4}, {"celsius": 500, "log10_per_second": {"r²SCAN+rVV10": -1.7, "HSE06-D3(BJ)": -2.6, "rev-vdW-DF2": -0.4, "RPBE": -1.3, "ωB97M-V": -5.1}, "spread_in_decades": 4.7}]}, {"of": "Backwards from the path's end over the saddle. The molecule can desorb instead, so this doesn't rank gases by how readily they react.", "rates": [{"celsius": 300, "log10_per_second": {"r²SCAN+rVV10": 9.5, "HSE06-D3(BJ)": 8.4, "rev-vdW-DF2": 9.0, "RPBE": null, "ωB97M-V": 8.0}, "spread_in_decades": 1.5}, {"celsius": 400, "log10_per_second": {"r²SCAN+rVV10": 9.8, "HSE06-D3(BJ)": 8.9, "rev-vdW-DF2": 9.4, "RPBE": null, "ωB97M-V": 8.6}, "spread_in_decades": 1.2}, {"celsius": 500, "log10_per_second": {"r²SCAN+rVV10": 10.1, "HSE06-D3(BJ)": 9.3, "rev-vdW-DF2": 9.7, "RPBE": null, "ωB97M-V": 9.0}, "spread_in_decades": 1.1}]}]}, "states": {"about": "All of these are r²SCAN+rVV10's, unless a key names another method. An atom's number is its place in the cell, and a bonded neighbour is any atom within about 1.3 times the sum of the covalent radii, which at a saddle can be a mere contact. Energies count from the surface before the step, with any arriving gas far away. An imaginary wavenumber is from DFT's curvature along a direction that the optimiser's model gave, so its size is a lower limit. Stiff vibrations are the harmonic ones above 1300 cm⁻¹, of the atoms around the reacting bonds alone. Bader's charges are left out where their basins were doubtful, and on a slab with covalent bonds between like atoms, where their signs can mislead. Löwdin's are on another scale, and are too positive by the electrons that their orbitals miss, as their mean shows. A slab's gap and edges are those of the whole thin slab at its k-points, surface states and underside included, so they aren't the material's own. Those points omit Γ, so they can overstate even the slab's gap, and serve only to compare states. Where a molecule has no bound empty level, its LUMO is a state of its box. The dipole is the whole cell's, and is positive where its positive end is on top.", "in_order": [{"state": "the surface before the step", "is": "a minimum", "energy_eV": 0.0, "lengths_Å": {"Cl161–H159": 5.34, "B160–Ge12": 3.78, "B160–Cl161": 1.75, "Ge12–H159": 1.54}, "stiff_vibrations_per_cm": [2051], "bonded_neighbours_Å": {"Ge12": "H159 1.54, Ge28 2.45, Ge24 2.45, Ge11 2.50", "H159": "Ge12 1.54", "B160": "Cl162 1.75, Cl161 1.75, Ge11 2.04", "Cl161": "B160 1.75"}, "loewdin_charges_e": {"Ge12": 0.1, "H159": -0.02, "B160": 0.02, "Cl161": 0.02, "mean of all atoms": 0.03}, "gap_eV": {"r²SCAN+rVV10": 1.77, "HSE06-D3(BJ)": 2.16}, "band_edges_from_the_vacuum_eV": {"r²SCAN+rVV10": {"highest_filled": -5.17, "lowest_empty": -3.4}, "HSE06-D3(BJ)": {"highest_filled": -5.35, "lowest_empty": -3.19}}, "dipole_e_Å": 0.12}, {"state": "the path's start", "is": "a minimum", "energy_eV": 0.0, "lengths_Å": {"Cl161–H159": 3.74, "B160–Ge12": 3.78, "B160–Cl161": 1.75, "Ge12–H159": 1.54}}, {"state": "the saddle", "is": "a saddle", "energy_eV": 2.4, "lengths_Å": {"Cl161–H159": 1.56, "B160–Ge12": 2.08, "B160–Cl161": 2.56, "Ge12–H159": 2.14}, "angles_deg": {"B160–Cl161–H159": 31, "Ge12–H159–Cl161": 155, "Cl161–B160–Ge12": 102, "H159–Ge12–B160": 41}, "imaginary_wavenumber_per_cm": 548, "bonded_neighbours_Å": {"Ge12": "B160 2.08, Ge24 2.43, Ge28 2.44, Ge11 2.69", "H159": "B160 1.47, Cl161 1.56", "B160": "H159 1.47, Cl162 1.75, Ge11 2.03, Ge12 2.08", "Cl161": "H159 1.56"}, "loewdin_charges_e": {"Ge12": 0.17, "H159": 0.21, "B160": -0.2, "Cl161": -0.28, "mean of all atoms": 0.03}, "gap_eV": {"r²SCAN+rVV10": 1.64, "HSE06-D3(BJ)": 2.0}, "dipole_e_Å": -0.23}, {"state": "the path's end", "is": "a minimum", "energy_eV": 2.09, "lengths_Å": {"Cl161–H159": 1.31, "B160–Ge12": 2.01, "B160–Cl161": 4.59, "Ge12–H159": 2.42}, "stiff_vibrations_per_cm": [2482], "bonded_neighbours_Å": {"Ge12": "B160 2.01, Ge24 2.44, Ge28 2.45", "H159": "Cl161 1.31", "B160": "Cl162 1.74, Ge11 2.00, Ge12 2.01", "Cl161": "H159 1.31"}, "loewdin_charges_e": {"Ge12": 0.06, "H159": 0.23, "B160": -0.21, "Cl161": -0.2, "mean of all atoms": 0.03}, "gap_eV": {"r²SCAN+rVV10": 1.45, "HSE06-D3(BJ)": 1.81}, "dipole_e_Å": -0.04, "other_bonds_since_the_reactants": "Ge11–Ge12 parted"}, {"state": "the surface after the step", "is": "a minimum", "lengths_Å": {"B160–Ge12": 2.01}, "bonded_neighbours_Å": {"Ge12": "B160 2.01, Ge24 2.44, Ge28 2.45", "B160": "Cl162 1.74, Ge11 2.00, Ge12 2.01"}, "loewdin_charges_e": {"Ge12": 0.12, "B160": -0.22, "mean of all atoms": 0.03}, "gap_eV": {"r²SCAN+rVV10": 1.43, "HSE06-D3(BJ)": 1.78}, "band_edges_from_the_vacuum_eV": {"r²SCAN+rVV10": {"highest_filled": -4.98, "lowest_empty": -3.55}, "HSE06-D3(BJ)": {"highest_filled": -5.1, "lowest_empty": -3.32}}, "dipole_e_Å": 0.08, "other_bonds_since_the_reactants": "Ge11–Ge12 parted"}, {"state": "the leaving gas", "is": "a molecule of HCl", "lengths_Å": {"Cl161–H159": 1.28}, "stiff_vibrations_per_cm": [2971], "bonded_neighbours_Å": {"H159": "Cl161 1.28", "Cl161": "H159 1.28"}, "loewdin_charges_e": {"H159": 0.28, "Cl161": -0.19, "mean of all atoms": 0.05}, "homo_lumo_gap_eV": {"r²SCAN+rVV10": 7.77, "HSE06-D3(BJ)": 8.29}}]}, "structures": {"about": "Positions in Å of the reacting groups and the atoms that hold them, with the vacuum along +z. The slab is periodic in its plane, so two bonded atoms may be printed a cell apart. The minima and saddles are r²SCAN+rVV10's.", "the path's start": "Ge11 8.75 8.02 15.33; Ge12 11.25 7.99 15.33; Ge24 11.88 5.99 14.07; Ge28 11.88 10.00 14.07; H159 11.77 8.00 16.77; B160 7.98 7.94 17.22; Cl161 8.62 6.80 18.39; Cl162 6.65 8.98 17.68", "the saddle": "Ge11 8.54 7.99 15.37; Ge12 11.23 8.00 15.18; Ge24 11.87 5.93 14.07; Ge28 11.92 10.08 14.09; H159 10.88 7.19 17.13; B160 9.95 8.28 16.80; Cl161 10.35 6.15 18.16; Cl162 10.01 9.63 17.92", "the path's end": "Ge11 8.45 7.97 15.42; Ge12 11.55 7.99 15.42; Ge24 11.86 5.99 14.07; Ge28 11.92 10.02 14.10; H159 12.99 6.96 17.08; B160 9.99 8.40 16.63; Cl161 13.89 6.19 17.62; Cl162 10.01 9.51 17.96"}, "notes_on_the_results": {"doubts": ["By the path's end, Ge11–Ge12 parted too. The equation doesn't show that, and the energies include it."]}, "run_times": ["relaxations with the learned potential PET-MAD and D3(BJ) (162 atoms): 45 s on 8 vCPUs (AMD EPYC).", "search for the step's paths with the learned potential PET-MAD and D3(BJ) (162 atoms): 3,120 s on 16 vCPUs (AMD EPYC).", "r²SCAN+rVV10 relaxation in our DFT code, with the learned potential PET-MAD choosing the steps, 8 runs (160 to 164 atoms): 104 to 2,583 s each on 16 vCPUs (AMD EPYC, Intel Xeon).", "r²SCAN+rVV10 single point in our DFT code, with a search for lower electronic states, 8 runs (160 to 162 atoms): 229 to 1,562 s each on 16 vCPUs (AMD EPYC, Intel Xeon).", "r²SCAN+rVV10 search for saddles and their ends in our DFT code, with the learned potential PET-MAD choosing the steps (162 atoms): 4,721 s on 16 vCPUs (Intel Xeon).", "r²SCAN+rVV10 relaxation of a molecule in our DFT code, with the learned potential PET-MAD choosing the steps (2 atoms): 20 s on 8 vCPUs (AMD EPYC).", "r²SCAN+rVV10 single point of a molecule in our DFT code, with a search for lower electronic states (2 atoms): 18 s on 8 vCPUs (AMD EPYC 9755).", "rev-vdW-DF2 single point of a molecule in our DFT code, with a search for lower electronic states (2 atoms): 15 s on 8 vCPUs (AMD EPYC 9755).", "RPBE single point of a molecule in our DFT code, with a search for lower electronic states (2 atoms): 6 s on 8 vCPUs (AMD EPYC 9755).", "HSE06-D3(BJ) single point of a molecule in our DFT code, with a search for lower electronic states (2 atoms): 10 s on 8 vCPUs (AMD EPYC 9755).", "ωB97M-V single point of a molecule in our DFT code, with a search for lower electronic states (2 atoms): 49 s on 8 vCPUs (AMD EPYC 9755).", "rev-vdW-DF2 single point in our DFT code, with a search for lower electronic states (162 atoms): 290 s on 16 vCPUs (Intel Xeon 6975P-C).", "RPBE single point in our DFT code, with a search for lower electronic states (162 atoms): 217 s on 16 vCPUs (Intel Xeon 6975P-C).", "HSE06-D3(BJ) single point in our DFT code, with a search for lower electronic states (162 atoms): 43 s on one H100.", "ωB97M-V single point in our DFT code, with a search for lower electronic states (162 atoms): 114 s on one H100.", "rev-vdW-DF2 single points on 3 structures in our DFT code, with a search for lower electronic states (162 atoms): 831 s on 16 vCPUs (Intel Xeon 6975P-C).", "RPBE single points on 3 structures in our DFT code, with a search for lower electronic states (162 atoms): 1,616 s on 16 vCPUs (Intel Xeon Platinum 8375C).", "HSE06-D3(BJ) single points on 3 structures in our DFT code, with a search for lower electronic states (162 atoms): 170 s on one H100.", "ωB97M-V single points on 3 structures in our DFT code, with a search for lower electronic states (162 atoms): 348 s on one H100.", "r²SCAN+rVV10 force constants by finite differences in our DFT code, 4 runs (160 to 162 atoms): 1,698 to 2,535 s each on 16 vCPUs (AMD EPYC 9755, Intel Xeon, Intel Xeon 6975P-C).", "r²SCAN+rVV10 force constants by finite differences in our DFT code (2 atoms): 32 s on 8 vCPUs (AMD EPYC 9755)."]}